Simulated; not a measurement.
{"formula": "Er2Te4SO14", "space_group": "P-1", "property": "effective masses", "method": {"name": "r²SCAN without spin–orbit coupling or phonons, as the bare bands' conductivity masses, averaged over each edge's carriers at 300 K", "program": "Our DFT code and BoltzTraP2 26.3.1"}, "notes": ["A carrier's mass is the harmonic mean over directions.", "The distance to the next band is the least at one k-point, among the states within 0.1 eV of the edge.", "Spin–orbit coupling on its heavy atoms can change the masses markedly.", "Real 4f levels, which are left out, can lie within the gap, and then take the place of a band edge.", "Coordinates of k are in the reciprocal axes of the conventional cell.", "The remaining notes are on the crystal's structure and ground state.", "Er is calculated as trivalent, with its 4f electrons held in the core, so their moment and levels are left out. Its PAW file is pslibrary's, regenerated with an added f projector that was set by agreement with VASP.", "The gap in r²SCAN is usually too narrow, but the 4f levels that are left out, above all Pr's and Tb's, can really lie inside a wide gap, and make the real one narrower still.", "The ground state's values with spin–orbit coupling are our DFT code's without it, plus the changes that VASP finds in r²SCAN, since our DFT code can't add it with our PAW files that hold 4f electrons in the core."], "caution": "Some of these results are doubtful; see the notes after them.", "structure": {"cell": {"a": 6.786, "b": 9.318, "c": 9.864, "alpha": 90.18, "beta": 72.82, "gamma": 88.88}, "sites": [["Er", "2i", 0.1286, 0.1951, 0.4211], ["Er", "2i", 0.2514, 0.9798, 0.7184], ["Te", "2i", 0.1219, 0.2522, 0.0429], ["Te", "2i", 0.2666, 0.8993, 0.2139], ["Te", "2i", 0.4292, 0.6366, 0.8568], ["Te", "2i", 0.4444, 0.6961, 0.4588], ["S", "2i", 0.0192, 0.4532, 0.7145], ["O", "2i", 0.023, 0.9258, 0.3687], ["O", "2i", 0.0229, 0.3777, 0.582], ["O", "2i", 0.0797, 0.4023, 0.2842], ["O", "2i", 0.0834, 0.1222, 0.1956], ["O", "2i", 0.0971, 0.6257, 0.1593], ["O", "2i", 0.1732, 0.1127, 0.904], ["O", "2i", 0.2221, 0.812, 0.5629], ["O", "2i", 0.2282, 0.7832, 0.8781], ["O", "2i", 0.2349, 0.473, 0.7172], ["O", "2i", 0.3548, 0.1637, 0.5628], ["O", "2i", 0.3969, 0.7353, 0.2781], ["O", "2i", 0.4082, 0.0301, 0.2934], ["O", "2i", 0.4218, 0.2532, 0.0432], ["O", "2i", 0.4328, 0.3191, 0.3309]], "relaxed_in": "r²SCAN", "starting_structure": "a measured one from the Crystallography Open Database"}, "values": {"electron_mass_mₑ": 2.5, "electron_masses_by_direction_mₑ": {"at 18° from [101]": 1.8, "at 15° from b": 2.2, "at 20° from the normal to the bc plane": 6.2}, "electron_density_of_states_mass_mₑ": 4.2, "effective_density_of_conduction_states_at_300_K_per_cm3": 2.2e+20, "conduction_bottom_at": "near k = (0.43, −0.21, 0.68)", "distance_to_the_next_conduction_band_eV": 0.14, "hole_mass_mₑ": 6.2, "hole_masses_by_direction_mₑ": {"at 22° from [1−11]": 4.1, "at 22° from [110]": 6.5, "at 21° from [011]": 11}, "hole_density_of_states_mass_mₑ": 6.9, "effective_density_of_valence_states_at_300_K_per_cm3": 4.6e+20, "valence_top_at": "near k = (−0.08, 0.31, 0.38)", "distance_to_the_next_valence_band_eV": 0.01}, "ground_state": {"method": "r²SCAN", "program": "our DFT code", "energy_above_hull_meV_per_atom": 0, "magnetic_order_without_4f_moments": "none"}, "notes_on_the_results": {"notes": ["HSE06 puts the valence top at zone-boundary point k = (0, 0.5, −0.5), so the holes' masses may differ from these."], "on_the_method": {"known_error": "We have no test on bands as narrow as its holes', whose masses depend strongly on the functional, and whose real carriers often hop as small polarons."}}, "run_times": {"this_property": ["Our DFT code, r²SCAN single point with band energies, 6 runs (42 atoms, 20 k-points): from 13 s (bands at 2 k-points) to 2.5 min (bands at 320 k-points) on 16 vCPUs, summing to 9.0 min.", "BoltzTraP2, band interpolation and Boltzmann transport (42 atoms, 11 bands, 560 irreducible k-points): 7 s on 4 vCPUs (AMD EPYC).", "Together these used 2.4 vCPU-hours."]}}